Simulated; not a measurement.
{"formula": "Fe3Al2Si4", "space_group": "Cmcm", "property": "vacancy", "of": {"defect": "Fe vacancy", "site": ["Fe", "4c", 0, 0.1471, 0.25], "charge": 0}, "method": {"name": "r²SCAN supercell, relaxed in a fixed cell", "program": "dft", "known_error": "In 25 pure metals the vacancy's energy was 0.3 eV from the measured one on average and up to 1.1 eV off; no alloy or metallic compound was checked, and of magnetic compounds only two oxides, whose O vacancies were 0.3 and 0.9 eV too high."}, "notes": ["It is in a supercell of 90 atoms that repeats every 10.0 Å.", "In the compound the chemical potential of Fe is at most its element's, and wherever it is lower, the vacancy costs less by as much.", "An element's sites are numbered in the order in which the structure lists them.", "The remaining notes are on the crystal's structure and ground state.", "r²SCAN puts the magnetic metals Cr, Fe and Co too low in energy beside many of their compounds, so one that has been made can seem unstable, most of all where that element is among its competing phases."], "values": {"formation_energy_with_its_atom_put_in_its_element_eV": 2.34, "the_same_with_no_atom_moved_eV": 2.68, "element_as": "ferromagnetic bcc Fe (space group Im-3m)", "change_of_net_moment_muB": 0.0}, "structure": {"cell": {"a": 3.626, "b": 12.121, "c": 9.977}, "sites": [["Fe", "4c", 0, 0.1471, 0.25], ["Fe", "8f", 0, 0.35, 0.1258], ["Al", "8f", 0, 0.4425, 0.6097], ["Si", "4c", 0, 0.7585, 0.25], ["Si", "4c", 0, 0.9539, 0.25], ["Si", "8f", 0, 0.1809, 0.0134]], "relaxed_in": "r²SCAN", "starting_structure": "a measured one from the Crystallography Open Database"}, "ground_state": {"method": "r²SCAN", "program": "dft", "energy_above_hull_meV_per_atom": 26, "magnetic_order": "none"}, "notes_on_the_results": {"notes": ["Of the sites that DFT relaxed, the cheapest is Fe1.", "Relaxing moves the nearest atoms: 5 Si by between 0.10 Å inwards and 0.01 Å outwards; 4 Al by 0.01 Å outwards on average.", "A learned potential (PET-OMat) gave DFT its first guesses, and found no other low minimum by pushing the atoms around this vacancy. Also relaxed: Fe2, 0.04 eV higher (its largest move is Si's 0.18 Å)."]}, "run_times": {"this_property": ["The learned potential PET-OMat, relaxations of a supercell with a vacancy (89 atoms, 2 defect positions): 35 s on 16 vCPUs (AMD EPYC).", "r²SCAN relaxation in a fixed cell, 3 runs (16 k-points, 5 steps): from 43 s to 69 s (both of those: 89 atoms) on 16 vCPUs (AMD EPYC), summing to 2.8 min.", "r²SCAN single point, 9 runs: from 32 s (89 atoms, 16 k-points) to 4.3 min (89 atoms, 144 k-points) on 16 vCPUs (AMD EPYC), summing to 20 min.", "r²SCAN single point (18 atoms, 80 k-points): 14 s on 4 vCPUs (AMD EPYC).", "Together these used 6.1 vCPU-hours.", "Its runs, timed or not, include those on the perfect crystal, but not any shared ones behind its element's energy."]}}